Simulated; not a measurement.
{"formula": "YZnAsO", "space_group": "R-3m", "property": "elastic stiffness", "method": {"name": "r²SCAN, from the stresses under strains of about 1% with the atoms relaxed, at 0 K", "program": "dft", "known_error": "In our tests of r²SCAN on semiconductors and insulators without moments, the bulk modulus was typically 6% from the measured one (167 crystals), and the shear modulus 4%, mostly too high (57)."}, "notes": ["The constants are the independent ones, in Voigt's notation, with x along a and y in the plane of a and b.", "The first three moduli are a polycrystal's, as Hill's means of Reuss's and Voigt's bounds, and they give the sound speeds and the Debye temperature. The hydrostatic bulk modulus is a single crystal's, in the limit of zero pressure. The minimum conductivity is Cahill's estimate of what vibrations alone would carry in the same solid fully disordered, at high temperature, and isn't the crystal's.", "An elastically stable crystal can still have unstable vibrations.", "The remaining notes are on the crystal's structure and ground state.", "The gap in r²SCAN is typically 20 to 30% too narrow, by our tests."], "caution": "The crystal's structure or ground state is in some doubt; see the notes after the results.", "structure": {"cell": {"a": 3.949, "c": 30.893}, "sites": [["Y", "6c", 0, 0, 0.1219], ["Zn", "6c", 0, 0, 0.3047], ["As", "6c", 0, 0, 0.3894], ["O", "6c", 0, 0, 0.1939]], "relaxed_in": "r²SCAN", "starting_structure": "a calculated one from the Alexandria database"}, "values": {"bulk_modulus_GPa": 98.4, "shear_modulus_GPa": 54.4, "young_modulus_GPa": 138, "poisson_ratio": 0.27, "elastically_stable": true, "elastic_constants_GPa": {"C11": 180, "C12": 66.3, "C13": 52.8, "C33": 182, "C44": 47.4, "C14": -3.9}, "density_g_per_cm3": 5.85, "hydrostatic_bulk_modulus_GPa": 98.4, "bulk_modulus_bounds_GPa": [98.4, 98.4], "shear_modulus_bounds_GPa": [53.9, 55.0], "universal_anisotropy_index": 0.11, "bulk_over_shear_modulus": 1.81, "young_moduli_along_x_y_z_GPa": [148, 148, 159], "linear_compressibilities_along_x_y_z_per_TPa": [3.29, 3.29, 3.59], "longitudinal_sound_speed_km_per_s": 5.4, "transverse_sound_speed_km_per_s": 3.05, "mean_sound_speed_km_per_s": 3.39, "debye_temperature_K": 390, "minimum_lattice_thermal_conductivity_W_per_m_K": 0.95}, "ground_state": {"method": "r²SCAN", "program": "dft", "energy_above_hull_meV_per_atom": 10, "magnetic_order": "none"}, "notes_on_the_results": {"notes": ["The remaining notes are on the crystal's structure and ground state.", "The crystal lies 10 meV per atom above another structure of this formula, one from the Materials Project in space group P4/nmm."]}, "run_times": {"this_property": ["r²SCAN relaxation in a fixed cell for the elastic constants, 4 runs (8 atoms, 169 k-points, 4 steps): 6 to 11 s each on 16 vCPUs (AMD EPYC), summing to 39 s.", "r²SCAN relaxation in a fixed cell for the elastic constants (8 atoms, 169 k-points, 1 step): 9 s on 4 vCPUs (AMD EPYC).", "Together these used 11 vCPU-minutes."]}}